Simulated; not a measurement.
{"formula": "GaSiTe", "space_group": "R-3m", "property": "lattice thermal conductivity", "of": {"temperature_K": 300}, "method": {"name": "the phonons' Boltzmann equation with three-phonon, four-phonon and isotope scattering, and wave-like tunnelling between branches, on forces from r²SCAN+rVV10", "program": "The DFT code, phono3py 4.13 and FourPhonon 1.3, with our own scripts for the force constants", "known_error": "In our test of r²SCAN+rVV10 near 300 K on 14 crystals of layers or chains, and none of molecules, it was typically a factor of 1.4 from the measured value, and mostly too high."}, "notes": ["The conductivity is a mean over directions, for the perfect lattice as it is at 0 K, whether or not that survives to this temperature.", "The force constants were fitted to the forces in 124 randomly displaced supercells, with Born charges found by perturbation theory with r²SCAN.", "Across weak bonds the value is the least sure: in three layered crystals, other random supercells moved it by 11 to 24%, and the ratio of the best direction to the worst by up to 37%.", "The strongest bonds set the cubic forces' share, which says little of a loosely held atom.", "The carriers' medians are weighted by the heat that each mode carries, and that of the free path needn't be the product of the other two. These medians follow whichever modes still carry the heat, so more scattering can raise them.", "The carriers' speed along a direction is only its part that way, and the figures that name no direction are of the mean.", "Branches are counted from the lowest at each wavevector.", "The phonons' mesh has 2,025 wavevectors, and a listed mode's share of the heat is that of all its equivalent wavevectors together. The modes nearest Γ also stand for the longer waves that the mesh misses, so their shares, and those of the lowest frequencies, depend on the mesh. The four-phonon rates are sampled at random, so the lifetime and share of a mode that is scattered mostly that way can be far off.", "The grains' walls are taken to scatter every phonon. The values by axis within one grain include tunnelling.", "The crystal is taken as perfectly ordered, and any mixing of its elements on one kind of site, as in a solid solution, would usually lower the conductivity, and greatly if their masses differ widely.", "Wavevectors q are in the reciprocal axes of the conventional cell.", "The values leave out spin–orbit coupling.", "The remaining notes are on the crystal's structure and ground state.", "Without spin–orbit coupling, a narrow gap in r²SCAN+rVV10 of a compound of Sb, Te, Hg or Tl can be too wide as well as too narrow."], "caution": "Some of these results are doubtful; see the notes after them.", "structure": {"cell": {"a": 3.982, "c": 34.869}, "sites": [["Ga", "6c", 0, 0, 0.2455], ["Si", "6c", 0, 0, 0.177], ["Te", "6c", 0, 0, 0.3841]], "relaxed_in": "r²SCAN+rVV10", "starting_structure": "a calculated one, made by putting other elements into a structure from the Materials Project or the Crystallography Open Database and relaxing it with the learned potential PET-OMat"}, "values": {"conductivity_W_per_m_K": 23, "conductivity_by_axis_W_per_m_K": {"a": 34, "b": 34, "c": 2.4}, "isotopically_pure_conductivity_W_per_m_K": 27, "conductivity_in_100_nm_grains_W_per_m_K": 10, "conductivity_by_axis_within_one_100_nm_grain_W_per_m_K": {"a": 15, "b": 15, "c": 0.95}, "frequency_below_which_heat_is_carried_in_100_nm_grains_cm-1": {"50%": 71, "90%": 193}, "percent_of_heat_by_the_lowest_three_branches_in_100_nm_grains": 44, "lattice_thermal_diffusivity_mm2_per_s": 16, "isochoric_heat_capacity_MJ_per_m3_K": 1.41, "heat_carriers": {"median_free_path_nm": 150, "median_speed_km_per_s": 2.1, "median_lifetime_ps": 80, "percent_of_heat_capacity_that_carries_half_the_heat": 4.1}, "heat_carriers_along_the_best_direction": {"median_speed_km_per_s": 1.8, "median_lifetime_ps": 80, "percent_of_heat_capacity_that_carries_half_the_heat": 2.6}, "heat_carriers_along_the_worst_direction": {"median_speed_km_per_s": 0.65, "median_lifetime_ps": 99, "percent_of_heat_capacity_that_carries_half_the_heat": 0.33}, "frequency_below_which_heat_is_carried_cm-1": {"50%": 57, "90%": 165}, "percent_of_heat_by_frequency_cm-1": {"0 to 20": 6, "20 to 40": 18, "40 to 60": 32, "60 to 80": 20, "80 to 100": 5, "100 to 120": 2, "120 to 140": 4, "140 to 160": 4, "160 to 180": 5, "180 to 200": 1, "over 200": 5}, "percent_of_heat_by_branch": {"1": 13, "2": 25, "3": 20, "4": 11, "5": 9, "6": 2, "7 to 18": 20}, "modes_that_carry_the_most_heat": [{"branch": 3, "at": "q = (1/15, 0, 0)", "equivalent_wavevectors": 6, "frequency_cm-1": 29, "speed_km_per_s": 4.2, "lifetime_ps": 170, "percent_of_heat": 2.4}, {"branch": 3, "at": "q = (1/15, 0, 1/3)", "equivalent_wavevectors": 6, "frequency_cm-1": 30, "speed_km_per_s": 4.1, "lifetime_ps": 160, "percent_of_heat": 1.9}, {"branch": 3, "at": "q = (0, 1/15, 1/3)", "equivalent_wavevectors": 6, "frequency_cm-1": 30, "speed_km_per_s": 4.1, "lifetime_ps": 120, "percent_of_heat": 1.4}, {"branch": 2, "at": "q = (1/15, 0, 0)", "equivalent_wavevectors": 6, "frequency_cm-1": 18, "speed_km_per_s": 2.6, "lifetime_ps": 220, "percent_of_heat": 1.2}, {"branch": 2, "at": "q = (0, 1/15, 1/3)", "equivalent_wavevectors": 6, "frequency_cm-1": 19, "speed_km_per_s": 2.5, "lifetime_ps": 230, "percent_of_heat": 0.9}, {"branch": 3, "at": "q = (1/15, 0, 2/3)", "equivalent_wavevectors": 6, "frequency_cm-1": 32, "speed_km_per_s": 3.8, "lifetime_ps": 120, "percent_of_heat": 0.9}, {"branch": 2, "at": "q = (1/15, 1/15, 1/3)", "equivalent_wavevectors": 12, "frequency_cm-1": 33, "speed_km_per_s": 2.8, "lifetime_ps": 110, "percent_of_heat": 0.8}, {"branch": 3, "at": "q = (1/15, 1/15, 1/3)", "equivalent_wavevectors": 12, "frequency_cm-1": 45, "speed_km_per_s": 2.5, "lifetime_ps": 130, "percent_of_heat": 0.7}], "heat_capacity_weighted_anharmonic_linewidth_percent_of_frequency": 0.45, "cubic_forces_at_classical_thermal_displacements_percent_of_harmonic": 16, "four_phonon_percent_of_heat_carrying_phonons_scattering": 16, "tunnelling_percent_of_conductivity": 0}, "ground_state": {"method": "r²SCAN+rVV10", "program": "dft", "energy_above_hull_meV_per_atom": 25, "magnetic_order": "none"}, "notes_on_the_results": {"notes": ["The conductivity would be 25% higher without four-phonon scattering, and 11% lower in the relaxation-time approximation.", "Our own correction for the longest sound waves, which phono3py's mesh samples poorly, gives 5% of the conductivity.", "By the fitted force constants, the lowest optical mode at Γ is 43 cm⁻¹, moving the atoms mostly perpendicular to c, with 66% of its kinetic energy on Te and 34% on Ga; and the lowest mode of the waves that double the cell, at q = (0, 0, 3/2), is 17 cm⁻¹, moving the atoms mostly perpendicular to c, with 56% of its kinetic energy on Te, 31% on Ga and 13% on Si. Under 40 cm⁻¹ the fit can be off by tens of cm⁻¹, and can hide a weak instability. A mode can be low because its atoms are heavy, so these shares needn't show which atom is held most loosely.", "A separate calculation of its harmonic spectrum, by frozen waves, found no imaginary mode at its own wavevectors."]}, "run_times": {"this_property": ["Drawing of randomly displaced supercells: 1 s on 4 vCPUs (AMD EPYC).", "r²SCAN+rVV10 single point, 122 runs: from 8 s (18 atoms, 16 k-points) to 78 s (30 atoms, 8 k-points) on 4 vCPUs, summing to 46 min.", "r²SCAN+rVV10 single point, 6 runs (30 atoms, 8 k-points): 5 to 20 s each on 16 vCPUs, summing to 53 s.", "r²SCAN DFPT permittivity and Born charges with their ground state (6 atoms, 169 k-points, 675-point k-mesh for the density and further k-points of its own for the field's response): 41 s on 16 vCPUs (AMD EPYC).", "phono3py and FourPhonon, phonon Boltzmann transport with three-phonon scattering and randomly sampled four-phonon processes, after a fit of force constants to given forces (6 atoms, 2,025 three-phonon q-points): 5.7 min on 16 vCPUs (AMD EPYC).", "Together these used 5.0 vCPU-hours."]}}